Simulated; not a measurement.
{"step": "N2H4* + I* → NH2NH* + HI*", "face": "Mo(110)", "about": "Part of a network of reactions for the thermal atomic layer deposition of Mo on itself. The slab was cut from the crystal at rev-vdW-DF2's lattice (a = 3.149 Å), and is 6.7 Å thick, with its lowest 50% of atoms held. In rev-vdW-DF2's tests of this slab with Cl, CO and an adatom, a finer k-mesh than the energies' moved an energy of adsorption by up to 0.03 eV (1.5%), a wider cell (where the site was the same) by 0.02 eV (0.8%), and more held layers by 0.02 eV (0.9%), where the percentages are of those energies' mean size. ", "method": "Plane-wave PAW DFT in our DFT code. rev-vdW-DF2 made the structures and vibrations, from starts that learned potentials proposed, and r²SCAN+rVV10, optB88-vdW and RPBE are single points on those structures. optB88-vdW is close kin to rev-vdW-DF2, so their agreement shows little, and RPBE has no dispersion, so it binds large fragments too weakly. A star marks what is adsorbed. Each fragment is alone in its cell on a clean face, where a film that grows is crowded and rough. Energies are electronic, with no zero-point energy unless they say so. The slab is Mo64, with its lowest 32 atoms held, in a cell of 1.12 nm² by 22.5 Å, with a dipole correction. Its k-mesh is 2×2 shifted for structures and 3×3 for energies, which are extrapolated from a Gaussian smearing of 0.2 eV. Each energy had a search for lower electronic states. rev-vdW-DF2's also tested for a magnet, and the other methods have spin only where it found one. Wavenumbers are with the slab held still, so by the reduced mass the stretch of a bond to one of its atoms is too low, by up to about half where that atom is much the lighter. Reactants and products are each at their lowest found, and apart, from runs that aren't among those timed here. Atoms count as bonded within 1.22 times the sum of their covalent radii plus 0.1 Å, and hollows of different stacking aren't told apart.", "search": "The learned potential PET-MAD began 36 scans and 80 guesses with the bonds half made, and refined the lowest. Another learned potential climbed from 32 copies of the lowest tops. DFT tried 1 of the lowest paths, and a lower one may exist. Moves between sites and conformers are taken to be faster than the step. One calculator jumped between all these structures, which is the likely cause of any warning on its trajectory's energy.", "known_errors": ["Against 15 barriers of small molecules on Ru, Rh, Ir and NiAl, derived from measurements (three are those of functionals that match molecular beams, one of them RPBE), the mean absolute error was 0.41 eV (46% of the mean size) in rev-vdW-DF2, 0.50 (55%) in r²SCAN+rVV10, 0.35 (39%) in optB88-vdW and 0.16 (18%) in RPBE. On average rev-vdW-DF2 put the 7 from the gas 0.56 eV (77%) too low, the 5 splittings on the surface 0.29 eV (31%) too low and the 3 recombinations 0.28 eV (22%) too high. In rev-vdW-DF2, 29 differences between them of over 0.2 eV (0.87 on average) were 58% off, and 86% had the right sign. So rev-vdW-DF2 missed our pass mark (0.2 eV and 25%, with differences under 50% off and 85% right in sign). RPBE met it. Trends between faces are barely tested. No measured case had a halogen, a precursor or a large ligand, or was on Mo or a silicide.", "A random 162 steps were searched again on PET-MAD alone, about three times as hard and from another seed. In rev-vdW-DF2 its top was over 0.1 eV lower (about 14% of a typical barrier) in 24, and that much higher in 11. Only 10 of the lower ones were converged saddles that lead to the products, and those were at most 0.5 eV lower.", "As a test of the program alone, VASP made r²SCAN+rVV10 single points on the same structures for 1099 steps of smaller fragments without spin. Its barriers differed from our DFT code's by a mean 0.004 eV (0.6% of their mean size), and by at most 0.03."], "outcome": "The top is a saddle that was converged on DFT's forces, with a negative curvature along its mode. DFT relaxations from its two sides gave the structures before and after it. Those could stop at 0.05 eV/Å, so either may be a shelf and no true minimum.", "top_above_the_reactants_eV": {"r²SCAN+rVV10": 2.23, "optB88-vdW": 2.02, "RPBE": 2.09}, "reaction_energy_eV": {"rev-vdW-DF2": 1.19, "r²SCAN+rVV10": 1.33, "optB88-vdW": 1.19, "RPBE": 1.25, "range": "0.14 eV, 11% of their mean size (0.14 eV without RPBE)", "signs": "agree"}, "rates": {"about": "By transition-state theory, at kT/h over the highest in free energy of the top and the two sides, with no tunnelling, diffusion or count of equivalent paths. Where two fragments meet, a constant is per site, and is to be multiplied by both coverages. The adsorbate's atoms vibrate harmonically on a rigid slab, with imaginary modes and those under 50 cm⁻¹ raised to that, which understates the entropy of what is loosely bound.", "°C": [200, 300, 400], "forward": {"rev-vdW-DF2_zero_point_change_to_the_top_eV": -0.24, "rev-vdW-DF2_prefactor_over_the_top_at_300_°C_per_s": "1.4e+13", "log10_rate_constant_per_s": {"rev-vdW-DF2": [-6.2, -2.7, -0.3], "r²SCAN+rVV10": [-8.2, -4.4, -1.7], "optB88-vdW": [-6.0, -2.5, -0.1], "RPBE": [-6.8, -3.2, -0.7], "range": [2.2, 1.9, 1.6], "range_without_RPBE": [2.2, 1.9, 1.6]}}, "backward": {"rev-vdW-DF2_zero_point_change_to_the_top_eV": -0.06, "rev-vdW-DF2_prefactor_over_the_top_at_300_°C_per_s": "2.0e+13", "log10_rate_constant_per_s": {"rev-vdW-DF2": [4.8, 6.4, 7.5], "r²SCAN+rVV10": [4.3, 5.9, 7.0], "optB88-vdW": [5.1, 6.6, 7.6], "RPBE": [4.9, 6.4, 7.5], "range": [0.8, 0.7, 0.6], "range_without_RPBE": [0.8, 0.7, 0.6]}}}, "in_rev-vdW-DF2": {"apart": {"N2H4*": "N to 1 Mo (×2)", "I*": "I to 3 Mo", "HI*": "I to 2 Mo", "NH2NH*": "N to 2 Mo; N to 1 Mo"}, "along_the_path": {"before": {"parting_N1–H2_Å": 1.03, "forming_H2–I7_Å": 2.7, "bonded": "N to 1 Mo (×2); I to 3 Mo"}, "top": {"eV_against_the_top_on_the_structures_mesh": 0.0, "parting_N1–H2_Å": 2.35, "forming_H2–I7_Å": 1.77, "bonded": "N to 1 Mo (×2); I to 3 Mo"}, "after": {"eV_against_the_top_on_the_structures_mesh": -0.79, "parting_N1–H2_Å": 3.38, "forming_H2–I7_Å": 1.78, "bonded": "N to 2 Mo; N to 1 Mo; I to 3 Mo"}}, "at_the_top": {"bonds_to_the_slab_Å": {"N4–Mo(s)": [2.27], "I7–Mo(s)": [2.81, 2.85, 3.33]}, "own_bonds_Å": {"N1–H3": 1.02, "N1–N4": 1.44, "N4–H5": 1.03, "N4–H6": 1.03, "H2–I7": 1.77}, "bader_charge_e": -0.6, "bader_charges_e": {"N1": -0.78, "H2": -0.12, "H3": 0.36, "N4": -0.74, "H5": 0.37, "H6": 0.37, "I7": -0.05}, "work_function_eV": {"clean": 4.84, "with_it": 3.87}, "d_band_centre_of_the_bonded_atoms_when_clean_eV": -0.21, "largest_move_of_a_slab_atom_Å": 0.14, "wavenumbers_cm-1": "255i 50 60 109 129 180 215 350 358 435 477 535 906 1047 1167 1301 1371 1546 3228 3317 3374"}}, "run_times": ["a search for a fragment's poses with the learned potential PET-MAD (70 atoms): 176 s on 16 vCPUs (AMD EPYC).", "a search for a step's saddles with the learned potential PET-MAD (71 atoms): 2,485 s on 16 vCPUs (AMD EPYC).", "rev-vdW-DF2 search for a saddle and its ends in our DFT code, with the learned potential PET-MAD choosing the steps, 2 runs (71 atoms): 604 to 700 s each on 16 vCPUs (AMD EPYC).", "rev-vdW-DF2 relaxation of a slab in our DFT code (64 atoms): 29 s on 16 vCPUs (AMD EPYC).", "rev-vdW-DF2 single point on a slab in our DFT code, with a search for lower electronic states, 3 runs (64 to 71 atoms): 19 to 344 s each on 16 vCPUs (AMD EPYC, Intel Xeon).", "r²SCAN+rVV10 single point on a slab in our DFT code, with a search for lower electronic states, 2 runs (64 to 71 atoms): 123 to 151 s each on 16 vCPUs (AMD EPYC).", "optB88-vdW single point on a slab in our DFT code, with a search for lower electronic states, 2 runs (64 to 71 atoms): 37 to 77 s each on 16 vCPUs (AMD EPYC).", "RPBE single point on a slab in our DFT code, with a search for lower electronic states, 2 runs (64 to 71 atoms): 32 to 66 s each on 16 vCPUs (AMD EPYC).", "searches for saddles and their ends with a learned potential, and not DFT (71 atoms): 28 s on one shared H100.", "rev-vdW-DF2 force constants of an adsorbate by finite differences in our DFT code, 2 runs (71 atoms): 227 to 454 s each on 16 vCPUs (AMD EPYC)."]}